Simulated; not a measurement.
{"fragment": "cyclo[CH(CH3)CH2CH2CH2CH2]", "formula": "C6H12", "face": "Al₃Sc(111)", "about": "Part of a network of reactions for the thermal atomic layer deposition of Al3Sc on itself. The slab was cut from the crystal at rev-vdW-DF2's lattice (a = 4.094 Å), and is 7.3 Å thick, with its lowest 50% of atoms held and Al and Sc outermost. In rev-vdW-DF2 it had the lowest surface energy of 9 endings of 5 low-index faces that aren't polar, each in its smallest cell, at chemical potentials midway between those of the film's equilibria with its two neighbouring solids. In rev-vdW-DF2's tests of this slab with Cl, CO and an adatom, a finer k-mesh than the energies' moved an energy of adsorption by up to 0.03 eV (2.3%), a wider cell (where the site was the same) by 0.04 eV (2.8%), and more held layers by 0.11 eV (7.6%), where the percentages are of those energies' mean size.", "method": "Plane-wave PAW DFT. rev-vdW-DF2 made the structures and vibrations, from starts that learned potentials proposed, and r²SCAN+rVV10, optB88-vdW and RPBE are single points on those structures. optB88-vdW is close kin to rev-vdW-DF2, so their agreement shows little, and RPBE has no dispersion, so it binds large fragments too weakly. A star marks what is adsorbed. Each fragment is alone in its cell on a clean face, where a film that grows is crowded and rough. Energies are electronic, with no zero-point energy unless they say so. The slab is Al48Sc16, with its lowest 32 atoms held, in a cell of 1.16 nm² by 27.5 Å, with a dipole correction. Its k-mesh is 2×2 shifted for structures and 3×3 shifted for energies, which are extrapolated from a Gaussian smearing of 0.2 eV. Each energy had a search for lower electronic states. rev-vdW-DF2's also tested for a magnet, and the other methods have spin only where it found one. Free molecules and solids were relaxed in rev-vdW-DF2 too, in cells and meshes of their own, and each method has one cutoff for them and the slab. Atoms count as bonded within 1.22 times the sum of their covalent radii plus 0.1 Å, and hollows of different stacking aren't told apart. Wavenumbers are with the slab held still, so by the reduced mass the stretch of a bond to one of its atoms is too low, by up to about half where that atom is much the lighter.", "search": "The learned potential PET-MAD relaxed 112 starts, which were made by docking it at random sites. It then tried 96 changes to the lowest. Another learned potential relaxed 144 more starts. DFT relaxed 5 of the proposed structures.", "known_errors": ["Against 9 binding energies of H, O and small molecules on Ru, Rh and Ir, derived from measurements, the mean absolute error was 0.33 eV (29% of the mean size) in rev-vdW-DF2, 0.49 (43%) in r²SCAN+rVV10, 0.33 (29%) in optB88-vdW and 0.29 (25%) in RPBE. In rev-vdW-DF2, all of them were too strong. RPBE's error is mostly that of NH₃ and two alkanes, which it binds too weakly or not at all. In rev-vdW-DF2, 7 differences between them of over 0.2 eV (0.61 on average) were 25% off, and 100% had the right sign. So rev-vdW-DF2 missed our pass mark (0.2 eV and 25%, with differences under 50% off and 85% right in sign). Trends between faces are barely tested. No measured case had a halogen, a precursor or a large ligand, or was on Mo or a compound.", "A random 75 early fragments were searched again, about three times as hard and from another seed. In rev-vdW-DF2 that found a state over 0.1 eV lower (3% of a mean formation energy) in 6 of them, by at most 0.8 eV. The larger ones among them had had about 50 to 65 starts on PET-MAD, where later ones have 112."], "adsorption_energy_eV": {"reaction": "cyclo[CH(CH3)CH2CH2CH2CH2](g) → cyclo[CH(CH3)CH2CH2CH2CH2]*", "rev-vdW-DF2": -0.55, "r²SCAN+rVV10": -0.53, "optB88-vdW": -0.64, "RPBE": 0.2, "range": "0.84 eV, 175% of their mean size (0.11 eV without RPBE)", "signs": "differ, but only by RPBE's"}, "formation_energy_eV": {"reaction": "6 CH4(g) → cyclo[CH(CH3)CH2CH2CH2CH2]* + 6 H2(g)", "rev-vdW-DF2": 3.45, "r²SCAN+rVV10": 4.02, "optB88-vdW": 3.38, "RPBE": 5.05, "range": "1.67 eV, 42% of their mean size (0.64 eV without RPBE)", "signs": "agree"}, "desorption": {"about": "Whole, by detailed balance with an ideal gas, assuming that every collision sticks with no barrier, on 15 sites a nm². It may react sooner. The adsorbate's atoms vibrate harmonically on a rigid slab, with imaginary modes and those under 50 cm⁻¹ raised to that, which understates the entropy of what is loosely bound.", "°C": [200, 300, 400], "rev-vdW-DF2_zero_point_change_on_adsorbing_eV": -0.01, "free_energy_of_adsorption_at_10_Pa_eV": {"rev-vdW-DF2": [0.65, 0.89, 1.13], "r²SCAN+rVV10": [0.67, 0.91, 1.15], "optB88-vdW": [0.55, 0.79, 1.03]}, "log10_rate_constant_per_s": {"rev-vdW-DF2": [10.9, 11.7, 12.3], "r²SCAN+rVV10": [11.1, 11.9, 12.5], "optB88-vdW": [9.8, 10.9, 11.6], "range": [1.3, 1.0, 0.9]}, "unbound_at_this_structure_or_too_weakly_bound_for_a_rate_in": ["RPBE"]}, "in_rev-vdW-DF2": {"bonded": "no bond to the slab", "bonds_to_the_slab_Å": "none, and the nearest contact is 2.38 Å", "own_bonds_Å": {"C1–C5": 1.52, "C5–C7": 1.53, "C7–C10": 1.54, "C10–C13": 1.55, "C5–C16": 1.53, "C13–C16": 1.54}, "bader_charge_e": -0.1, "bader_charges_e": {"C1": 0.02, "C5": 0.07, "C7": 0.03, "C10": 0.03, "C13": 0.03, "C16": 0.03}, "work_function_eV": {"clean": 4.43, "with_it": 4.16}, "largest_move_of_a_slab_atom_Å": 0.02, "wavenumbers_cm-1": "28 31 38 63 73 74 76 187 247 300 428 519 612 727 785 827 872 893 895 923 974 983 1022 1072 1110 1152 1159 1201 1219 1227 1238 1263 1274 1290 1317 1357 1423 1430 1431 1434 1440 1453 2710 2899 2918 2919 2922 2926 2964 2968 2977 2988 2991 2995", "poses_and_their_eV_above_it_on_the_structures_mesh": [["no bond to the slab", 0.0], ["C to 1 Sc", 0.06], ["no bond to the slab", 0.06]], "structure_Å": "C1 0.00 0.00 3.64; H2 0.99 0.26 3.23; H3 -0.28 -0.98 3.22; H4 0.09 -0.11 4.73; C5 -1.03 1.07 3.31; H6 -1.12 1.16 2.19; C7 -2.44 0.79 3.84; H8 -2.95 -0.02 3.30; H9 -2.36 0.48 4.90; C10 -3.17 2.14 3.73; H11 -3.94 2.27 4.50; H12 -3.69 2.21 2.75; C13 -2.06 3.23 3.81; H14 -2.19 3.89 4.68; H15 -2.09 3.88 2.92; C16 -0.72 2.46 3.86; H17 -0.38 2.35 4.91; H18 0.09 2.97 3.31"}, "run_times": ["a search for a fragment's poses with the learned potential PET-MAD (82 atoms): 978 s on 16 vCPUs (AMD EPYC).", "relaxations with a learned potential, and not DFT (82 atoms): 19 s on one shared H100.", "rev-vdW-DF2 relaxation of a slab, 6 runs (64 to 82 atoms): 17 to 306 s each on 16 vCPUs (AMD EPYC).", "rev-vdW-DF2 single point on a slab, with a search for lower electronic states, 4 runs (64 to 82 atoms): 16 to 259 s each on 16 vCPUs (AMD EPYC).", "r²SCAN+rVV10 single point on a slab, with a search for lower electronic states, 2 runs (64 to 82 atoms): 87 to 121 s each on 16 vCPUs (AMD EPYC, Intel Xeon).", "optB88-vdW single point on a slab, with a search for lower electronic states, 2 runs (64 to 82 atoms): 23 to 41 s each on 16 vCPUs (AMD EPYC).", "RPBE single point on a slab, with a search for lower electronic states, 2 runs (64 to 82 atoms): 19 to 22 s each on 16 vCPUs (AMD EPYC).", "rev-vdW-DF2 force constants of an adsorbate by finite differences in the DFT code, 3 runs (82 atoms): 469 to 549 s each on 16 vCPUs (AMD EPYC)."]}